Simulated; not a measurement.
{"formula": "UGeTe4", "space_group": "Cmc2_1", "property": "electric field gradients and quadrupole couplings", "method": {"name": "r²SCAN+rVV10", "program": "dft", "known_error": "In our tests on 74 crystals, none a known magnet or with a U, 83 quadrupole couplings lay typically 10% from the measured ones, but small ones can be far off, and in four salts with nearly degenerate d orbitals Fe's Mössbauer splittings were mostly 1.6 to 3 times too large."}, "notes": ["The gradients are for atoms at rest. Vzz is the tensor's principal value of largest size. A coupling is the size of eQVzz/h, for the isotope's tabulated quadrupole moment Q (Stone, IAEA, INDC(NDS)-0833, 2021). A site's number counts its element's sites in the structure's order.", "Spin–orbit coupling is left out, which can move the gradients at and beside U and Te. In our tests it moved some heavy elements' by next to nothing, and Bi's in Bi₂Se₃ by over half.", "The gradients are those of the magnetic state, whose order, uneven filling of the orbitals or slight distortion can give a site a gradient or an asymmetry that the structure's symmetry forbids. Where it makes a site's atoms differ, the largest is given. An NQR line leaves out the hyperfine field of that order, which would split it.", "The remaining notes are on the crystal's structure and ground state.", "A partly filled 5f shell has several states in r²SCAN, and a calculation can end in one that is up to 0.1 eV per atom above the lowest, with another gap and another ranking of the magnetic orders.", "The ground state's moments on uranium are the spins alone, without the orbital moments that spin–orbit coupling brings. The real moments on uranium, and their order, may be quite different, or they may vanish.", "With moments on an open 5f shell, the gap in r²SCAN+rVV10 was typically one to two thirds of HSE06's in our tests, both without spin–orbit coupling, which may narrow them.", "With spin–orbit coupling a gap in r²SCAN+rVV10 is usually too narrow, so it needn't be nearer the real one than the gap without.", "r²SCAN+rVV10 can choose the wrong magnetic order, or give one to a crystal that really has none."], "structure": {"cell": {"a": 4.145, "b": 16.379, "c": 11.432}, "sites": [["U", "4a", 0, 0.1556, 0], ["Ge", "4a", 0, 0.2749, 0.2147], ["Te", "4a", 0, 0.1168, 0.733], ["Te", "4a", 0, 0.2112, 0.4317], ["Te", "4a", 0, 0.4029, 0.6894], ["Te", "4a", 0, 0.486, 0.4799]], "relaxed_in": "r²SCAN+rVV10", "starting_structure": "a calculated one from the Alexandria database"}, "values": {"sites": {"U": {"Vzz_1e21_V_per_m2": null}, "Ge": {"Vzz_1e21_V_per_m2": -7.86, "asymmetry": 0.2, "Vzz_axis": "at 59° to its shortest bond (to Te)", "isotope": "73Ge", "quadrupole_coupling_size_MHz": 37.3, "highest_NQR_line_MHz": 6.19}, "Te1": {"Vzz_1e21_V_per_m2": -39.3, "asymmetry": 0.6}, "Te2": {"Vzz_1e21_V_per_m2": 37.0, "asymmetry": 0.05}, "Te3": {"Vzz_1e21_V_per_m2": 62.9, "asymmetry": 0.11}, "Te4": {"Vzz_1e21_V_per_m2": 72.8, "asymmetry": 0.01}}}, "ground_state": {"method": "r²SCAN+rVV10", "program": "dft", "energy_above_hull_meV_per_atom": 31, "magnetic_order": "antiferromagnetic"}, "notes_on_the_results": {"notes": ["In 10²¹ V/m², Vzz comes out as −10.7 (asymmetry 0.10) at U. That isn't given as a value, since the f shell may be partly filled, and this calculation can't be relied on for which of its orbitals are filled.", "By Löwdin's projections, Ge's p orbital along the axis of Vzz holds 0.90 electrons, and the two across it 0.74 each on average. These counts move charge from anions to cations, so they compare only between sites with like neighbours, and to about 0.03 electron. In our tests an imbalance of under 0.2 electron followed the gradient poorly."]}, "run_times": {"this_property": ["r²SCAN+rVV10 single point with electric field gradients (24 atoms, 60 k-points, spin-polarised): 13 min on 16 vCPUs (Intel Xeon).", "r²SCAN+rVV10 single point (24 atoms, 60 k-points, spin-polarised): 11 min on 16 vCPUs (Intel Xeon).", "Together these used 6.4 vCPU-hours."]}}